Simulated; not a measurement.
{"formula": "CaLa5Pt6", "space_group": "Immm", "property": "Bader charges", "method": {"name": "r²SCAN, with Bader's analysis of the density", "program": "our DFT code", "known_error": "In our tests on over 100 crystals, our DFT code's and VASP's mean charges of an element differed by 0.01 e in the median, and by about 0.3 e at most, in perchlorates, where our DFT code's match a calculation with all the electrons."}, "notes": ["Sites are numbered by element in the order of the structure's list, and are given only where an element's atoms differ by 0.05 e or more.", "A Bader charge is not an oxidation state: in a salt it's usually smaller, and in an alloy it also counts how the atoms share the space.", "Our own script averages the atoms' charges, and gives any maximum of the density on a bond between two like atoms of a non-metal or metalloid to those atoms.", "Electrons between the atoms, as in an electride, count as an atom's unless the density has a maximum there.", "The values leave out spin–orbit coupling."], "structure": {"cell": {"a": 5.153, "b": 7.261, "c": 15.355}, "sites": [["Ca", "2a", 0, 0, 0], ["La", "2d", 0.5, 0, 0.5], ["La", "4i", 0, 0, 0.33], ["La", "4j", 0.5, 0, 0.1564], ["Pt", "4h", 0, 0.2319, 0.5], ["Pt", "8l", 0, 0.2563, 0.1715]], "relaxed_in": "r²SCAN", "starting_structure": "a calculated one from the Alexandria database"}, "values": {"mean_charges_e": {"Ca": 1.38, "La": 1.53, "Pt": -1.51}, "charges_of_unlike_sites_e": {"Pt1": -1.54, "Pt2": -1.49}, "mean_basin_volumes_Å3": {"Ca": 13.8, "La": 20.5, "Pt": 28.5}}, "ground_state": {"method": "r²SCAN", "program": "our DFT code", "energy_above_hull_meV_per_atom": 90, "magnetic_order": "none"}, "run_times": {"this_property": ["Our DFT code, r²SCAN single point with Bader charges (12 atoms, 320 k-points): 16 s on 16 vCPUs (AMD EPYC)."]}}